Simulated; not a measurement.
{"formula": "CaMnO2", "space_group": "R-3m", "property": "dielectric response", "method": {"name": "r²SCAN+U (U = 1.7 eV on Mn) finite displacements for the vibrations and the Born charges, by forces and Berry phases, and HSE06 perturbation theory for the electronic permittivity, at 0 K, in its magnetic order and averaged over that order's domains", "program": "dft", "known_error": "In our tests of this method on magnetic insulators in which HSE06 gave a value, most of them with a U, the electronic permittivity was typically 5% from the measured one (12 crystals, whose mean errors reached 10%), and the static one typically 7% (15, many measured at room temperature, whose mean errors reached 21%)."}, "notes": ["The indices and the reflectance, at normal incidence, hold well below the gap and above the vibrations, and the polarisability is by Clausius and Mossotti's relation. A single permittivity is a mean over directions, and the single index and the reflectance follow from the mean electronic permittivity. The principal indices are listed lowest first, and the birefringence is their spread.", "Tensors have x along a and y in the plane of a and b, and a Born tensor is that of the atom at its site's listed position, with a row for each direction of the field.", "The listed frequencies are harmonic, at Γ and transverse, with each degenerate set given once. Stability away from Γ wasn't calculated.", "The remaining notes are on the crystal's structure and ground state.", "In our tests on oxides of divalent Mn or Ni, the gap in r²SCAN with a U was mostly too narrow, by up to 1.8 eV.", "r²SCAN+U can choose the wrong magnetic order, or give one to a crystal that really has none."], "caution": "Some of these results are doubtful; see the notes after them.", "structure": {"cell": {"a": 3.277, "c": 15.836}, "sites": [["Ca", "3a", 0, 0, 0], ["Mn", "3b", 0, 0, 0.5], ["O", "6c", 0, 0, 0.2457]], "relaxed_in": "r²SCAN+U (U = 1.7 eV on Mn)", "starting_structure": "a calculated one from the Materials Project"}, "values": {"static_permittivity": 18.3, "electronic_permittivity": 3.86, "ionic_permittivity": 14.4, "refractive_index": 1.96, "principal_refractive_indices": [1.949, 1.971, 1.971], "birefringence": 0.022, "reflectance_below_the_gap": 0.106, "electronic_polarisability_Å3_per_formula_unit": 5.72, "static_permittivity_tensor": [[19.5, 0, 0], [0, 19.5, 0], [0, 0, 15.9]], "electronic_permittivity_tensor": [[3.88, 0, 0], [0, 3.88, 0], [0, 0, 3.8]], "born_charges_e": [{"site": "Ca", "mean": 2.43, "tensor": [[2.34, 0, 0], [0, 2.34, 0], [0, 0, 2.63]]}, {"site": "Mn", "mean": 2.3, "tensor": [[2.44, 0, 0], [0, 2.44, 0], [0, 0, 2.01]]}, {"site": "O", "mean": -2.37, "tensor": [[-2.39, 0, 0], [0, -2.39, 0], [0, 0, -2.32]]}], "infrared_active_frequencies_cm-1": [138, 264, 290, 347], "permittivity_that_each_adds": [3.63, 3.52, 6.77, 0.51], "other_optical_frequencies_cm-1": [300, 492], "highest_polar_longitudinal_frequency_cm-1": 571}, "ground_state": {"method": "r²SCAN+U", "program": "dft", "energy_above_hull_meV_per_atom": 23, "magnetic_order": "antiferromagnetic"}, "notes_on_the_results": {"notes": ["Those differ slightly, which adds to the error of any difference between the runs, and can by itself fail a check.", "Perturbation theory here doesn't take r²SCAN with spin, so the electronic permittivity is HSE06's, on the same structure. The field's k-mesh was a little too coarse. So HSE06's response is corrected by half of the change that PBEsol+U shows from that mesh to a converged one, since HSE06's electronic permittivity changed by about that share in our tests. Uncorrected, the mean electronic permittivity is 3.82.", "Of the 14.4 that the ions add to the mean permittivity, 6.77 comes from the vibration at 290 cm⁻¹ (kinetic energy 63% O and 36% Ca), 3.63 from that at 138 cm⁻¹ (56% Mn, 33% Ca and 11% O) and 3.52 from that at 264 cm⁻¹ (68% O and 32% Mn). The polar vibrations' mean frequency, weighted by what each adds and taken over inverse squares, is 210 cm⁻¹.", "The lowest optical vibration's kinetic energy is 56% Mn, 33% Ca and 11% O, and the highest one's 100% O.", "The structure's symmetry forbids piezoelectricity.", "For comparison, the crystal was relaxed again and calculated wholly in PBEsol, with a U of 3.9 eV on Mn. Its volume there is 0.8% smaller. Its gap on the k-mesh is then 2.76 eV. That gives a mean electronic permittivity of 4.36 and a static one of 19.4, with the lowest vibration at 137 cm⁻¹. That relaxation, and any run in PBEsol with phonons or Berry phases, count in this record's times, but not in its values.", "The remaining notes are on the crystal's structure and ground state.", "In its magnetic order, a distortion shifts atoms by up to 0.02 Å, which is averaged out in the structure that is given."]}, "run_times": {"this_property": ["r²SCAN+U finite-difference Γ-point phonons with their ground state (16 atoms, 48 k-points, spin-polarised): 2.5 min on 16 vCPUs (Intel Xeon).", "r²SCAN+U single point with Berry-phase polarisation (16 atoms, 4×4×4 k-mesh, spin-polarised): 29 s on 4 vCPUs (Intel Xeon).", "r²SCAN+U single point with Berry-phase polarisation, 12 runs (16 atoms, 4×4×4 k-mesh, spin-polarised): 11 to 39 s each on 16 vCPUs, summing to 4.4 min.", "HSE06 single point (16 atoms, 16 k-points, spin-polarised): 30 s on 16 vCPUs (Intel Xeon).", "HSE06 DFPT permittivity and Born charges with their ground state (16 atoms, 16 k-points, spin-polarised): 24 min on 16 vCPUs (Intel Xeon).", "PBEsol+U single point (16 atoms, 48 k-points, spin-polarised): 24 s on 4 vCPUs (Intel Xeon).", "PBEsol+U single point, 2 runs (16 atoms, 216 k-points, spin-polarised): 7 to 12 s each on 16 vCPUs.", "PBEsol+U single point with band energies, 4 runs (16 atoms, 216 k-points, spin-polarised): from 16 s (bands at 10 k-points) to 37 s (bands at 104 k-points) on 16 vCPUs (Intel Xeon), summing to 1.9 min.", "PBEsol+U DFPT permittivity and Born charges with their ground state (16 atoms, 16 k-points, spin-polarised): 53 s on 16 vCPUs (Intel Xeon).", "PBEsol+U DFPT permittivity and Born charges with their ground state (16 atoms, 80 k-points, further k-points of its own for the field's response, spin-polarised): 20 s on 16 vCPUs (AMD EPYC).", "PBEsol+U relaxation (16 atoms, 48 k-points, spin-polarised, 5 steps): 13 s on 16 vCPUs (Intel Xeon).", "PBEsol+U DFPT Γ-point phonons, permittivity and Born charges with their ground state (16 atoms, 80 k-points, further k-points of its own for the field's response, spin-polarised): 90 s on 16 vCPUs (Intel Xeon).", "Together these used 9.8 vCPU-hours."]}}